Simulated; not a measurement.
{"formula": "ScTaPt2Sn2", "space_group": "Pmn2_1", "property": "Mössbauer parameters", "of": {"nucleus": "119Sn"}, "method": {"name": "r²SCAN", "program": "dft", "known_error": "In our tests its isomer shifts missed 27 measured ones by 0.12 mm/s on average, and its splittings were typically a quarter off, and too large for tin(II)."}, "notes": ["The parameters are for atoms at rest. Velocities are for the γ ray of 23.87 keV. The splitting has the sign of eQVzz, for the excited level's tabulated quadrupole moment Q of −132 mb (Stone, IAEA, INDC(NDS)-0833, 2021). A site's number counts its element's sites in the structure's order.", "The isomer shift is against CaSnO₃ or SnO₂, from the density at the nucleus by a straight line that is fitted to the measured shifts of 27 sites. How well it ranks similar crystals hasn't been tested.", "Spin–orbit coupling is left out, which can move the gradients at and beside Ta, Pt and Sn. In our tests it moved some heavy elements' by next to nothing, and Bi's in Bi₂Se₃ by over half.", "Where the asymmetry is near 1, the signs and Vzz's axis say little.", "The remaining notes are on the crystal's structure and ground state.", "In an intermetallic compound, boride, carbide or silicide of a transition metal, the gap in r²SCAN can be too wide as well as too narrow."], "caution": "The crystal's structure or ground state is in some doubt; see the notes after the results.", "values": {"sites": {"Sn1": {"isomer_shift_mm_per_s": 1.49, "quadrupole_splitting_mm_per_s": -0.31, "Vzz_1e21_V_per_m2": 3.34, "asymmetry": 0.85, "Vzz_axis": "towards a neighbouring Pt"}, "Sn2": {"isomer_shift_mm_per_s": 1.43, "quadrupole_splitting_mm_per_s": 0.28, "Vzz_1e21_V_per_m2": -3.2, "asymmetry": 0.6, "Vzz_axis": "towards a neighbouring Pt"}}, "mean_isomer_shift_mm_per_s": 1.46}, "structure": {"cell": {"a": 4.445, "b": 8.907, "c": 6.295}, "sites": [["Sc", "2a", 0, 0.1225, 0], ["Ta", "2a", 0, 0.6249, 0.0096], ["Pt", "2a", 0, 0.386, 0.2687], ["Pt", "2a", 0, 0.8635, 0.243], ["Sn", "2a", 0, 0.1218, 0.4953], ["Sn", "2a", 0, 0.6303, 0.5165]], "relaxed_in": "r²SCAN", "starting_structure": "a calculated one from the Open Quantum Materials Database"}, "ground_state": {"method": "r²SCAN", "program": "dft", "energy_above_hull_meV_per_atom": 14, "magnetic_order": "none"}, "notes_on_the_results": {"notes": ["By Löwdin's projections, Sn1's valence shell holds 1.42 s and 3.19 p electrons, of which the p orbital along the axis of Vzz holds 1.04 electrons, and the two across it 1.07 each on average; Sn2's valence shell holds 1.40 s and 3.14 p electrons, of which the p orbital along the axis of Vzz holds 1.07 electrons, and the two across it 1.04 each on average. These counts move charge from anions to cations, so they compare only between sites with like neighbours, and to about 0.03 electron. In our tests an imbalance of under 0.2 electron followed the gradient poorly. In a few test crystals an s electron was worth about +3.6 mm/s of shift, and a p electron −0.4.", "The remaining notes are on the crystal's structure and ground state.", "The crystal lies 14 meV per atom above another structure of this formula, one from our own calculations in space group I-42d."]}, "run_times": {"this_property": ["r²SCAN single point with electric field gradients (12 atoms, 144 k-points): 28 s on 4 vCPUs (AMD EPYC).", "r²SCAN single point (12 atoms, 144 k-points): 42 s on 4 vCPUs (AMD EPYC).", "Together these used 4.7 vCPU-minutes."]}}